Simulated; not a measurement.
{"formula": "LiLaSb2", "space_group": "P4/nmm", "property": "optical response and colour of a metal", "method": {"name": "r²SCAN+rVV10", "program": "dft", "known_error": "In our tests on 21 metals, its reflectance near 633 nm missed the measured one by 4 percentage points in the median, but by 19 to 28 in copper, TiN and AuAl₂, and in an earlier test by 38 in VN."}, "notes": ["The spectrum is that of independent particles, without local fields or spin–orbit coupling. The free electrons' damping isn't calculated, but taken as 0.1 eV. The transitions between bands are smeared by 0.1 eV, and their lifetimes, which would smooth peaks and dips, are left out.", "A reflectance is a flat surface's at normal incidence, and the colour is that of its mirror reflection in daylight. They and ε are means over polarisations. The film is free-standing and has that mean ε, and the sunlight is AM1.5G. The sphere is far smaller than the wavelength, and a value for a range is a mean over photon energy. The dip is the lowest clear local minimum from 390 to 750 nm, and its place is only rough.", "r²SCAN+rVV10 misplaces the f levels of La, so the transitions from or to them are unreliable.", "The lowest plasmon is taken as the first energy at which ε₁ rises through zero with an ε₂ under 2, or under 5 if that zero is sharp. The strongest peak of energy loss can lie far higher. Over 8 eV ε₁ often grazes zero, so the plasmon can be many eV wide, and another zero could have counted. Its energy hasn't been tested against measurement."], "values": {"unscreened_plasma_energy_of_free_electrons_eV": 3.92, "least_unscreened_plasma_energy_over_polarisations_eV": 0.65, "polarisation_of_plasmon_and_onset": "across c", "lowest_plasmon_eV": 13.96, "interband_onset_eV": null, "reflectance_percent": {"450 nm": 44, "550 nm": 37, "633 nm": 37, "650 nm": 36}, "permittivity_at_633_nm": {"ε1": 7.6, "ε2": 9.5}, "dip_in_reflectance": {"wavelength_nm": 700, "reflectance_percent": 34}, "interband_ε2": {"0.5 eV": 15, "0.75 eV": 14, "1 eV": 7.4, "1.25 eV": 6.7, "1.5 eV": 6.4, "2 eV": 9.5, "3 eV": 14, "5 eV": 8.2}, "colour_CIELAB": {"L*": 68, "a*": 2, "b*": -6, "C*": 6}, "sunlight_absorbed_by_an_opaque_piece_percent": 52, "daylight_through_a_10_nm_film_percent": 39, "width_of_hyperbolic_range_eV": 0.97, "absorption_of_a_small_sphere_in_water_um2_per_um3": {"400 to 700 nm": 13, "700 to 1350 nm": 9.6}, "mean_interband_ε2_from_800_to_2500_nm": 9.9}, "structure": {"origin_choice": 2, "cell": {"a": 4.35, "c": 11.205}, "sites": [["Li", "2a", 0.75, 0.25, 0], ["La", "2c", 0.25, 0.25, 0.2629], ["Sb", "2b", 0.75, 0.25, 0.5], ["Sb", "2c", 0.25, 0.25, 0.8422]], "relaxed_in": "r²SCAN+rVV10", "starting_structure": "a calculated one from the Open Quantum Materials Database"}, "ground_state": {"method": "r²SCAN+rVV10", "program": "dft", "energy_above_hull_meV_per_atom": 0, "magnetic_order": "none"}, "notes_on_the_results": {"notes": ["The free electrons' plasma energy is 3.92 eV (4.8 across c and 0.6 along c). The plasmon is given for light polarised across c, where the crystal conducts best. That polarisation's ε₁ first rises through zero at 1.62 eV, but with an ε₂ of 6.7 that is too damped to count as a plasmon. The lowest zero that is sharp, or has little loss, is the plasmon at 13.96 eV.", "Up to 8 eV, the mean ε₂ of the transitions between bands has a local peak of 15 at 3.3 eV. For light polarised across c, the ε₂ of the transitions between bands is already over 1 at 0.3 eV, the lowest energy that is looked at, so no onset is given. A clear window, in which it stays under 1 just above the plasmon, is looked for only where the plasmon lies under 5 eV.", "At 633 nm, depending on the polarisation, it reflects 36% across c and 39% along c, a contrast of 2 points by the unrounded values.", "Between 0.5 and 5 eV, a small sphere of it in water absorbs with its most prominent peak at 1.52 eV, where its cross-section for each volume is 17 μm² per μm³ and ε is −2.5 + 6.7i for the polarisation that absorbs most. By 5 eV that cross-section has risen further, to 58. The sphere's plasmon needs ε₁ near −3.5 and a small ε₂.", "From 0.3 eV, the lowest energy that is looked at, to 1.27 eV the crystal is hyperbolic: ε₁ is negative for one polarisation and positive for another, and in both larger in size than ε₂. The loss matters least at 0.44 eV, where ε is −135 + 47i across c and 14 + 3.7i along c. Its upper end is set by the negative ε₁, and just beyond it ε is −8.3 + 8.3i across c."]}, "run_times": {"this_property": ["r²SCAN+rVV10 single point with independent-particle optics (8 atoms, 294 k-points, 147-point k-mesh for the optics, 128 bands, k·p interpolation between the k-points): 1.9 min on 4 vCPUs (Intel Xeon)."]}}